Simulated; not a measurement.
{"formula": "LiTl2ScBr6", "space_group": "P2_1/c", "property": "orbital make-up of the electronic states", "method": {"name": "r²SCAN+rVV10, with Löwdin's projections of the states", "program": "our DFT code", "known_error": "In our tests on 61 crystals, our DFT code and VASP agreed within 0.05 eV on a centre and 1 point on a share nine times in ten, but another choice of orbitals often changes a share by 10 to 60% of itself, and typically moves a centre by 0.1 eV, or by 0.3 for an early metal's d and 0.7 for a metal's p."}, "notes": ["Our DFT code projects the states on free atoms' orbitals, made orthogonal by Löwdin's method, and our own script averages over energy, so counts and shares are approximate.", "A shell's centre is the mean energy of the middle 80% of its filled states, over all its element's atoms, and its marks are the means around their 10% and 90% points. Its count includes its share of the bonds, so a formally empty shell has one too.", "Energies are from the valence-band top, and states are counted down to −17 eV. A shell may have gaps between its marks, so its centre is a mean and needn't be a level. Weight in a distant band can pull a mark far out, and the centre too.", "The shares of the highest filled and the lowest empty state are means over any states that are degenerate with them. Those within 0.3 eV can differ, since a flatter band nearby can outweigh that state.", "The rest of the states lies in shells that aren't named, such as most elements' outer s, or in no orbital, as between the atoms. Most metals' empty p shells aren't projected on, so their neighbours' counts and shares take in part of that weight.", "The d shell of Sc is wide enough to take in part of the neighbours' states, so its weight in the filled states can be too high.", "These states are calculated without spin–orbit coupling, which would split Br 4p and Tl 6p.", "The remaining notes are on the crystal's structure and ground state.", "The gap of a halide in r²SCAN+rVV10 is typically 25 to 35% too narrow, by our tests."], "structure": {"cell": {"a": 7.307, "b": 7.48, "c": 12.793, "beta": 124.54}, "sites": [["Li", "2a", 0, 0, 0], ["Tl", "4e", 0.2327, 0.0585, 0.7489], ["Sc", "2d", 0.5, 0, 0.5], ["Br", "4e", 0.1737, 0.2019, 0.4664], ["Br", "4e", 0.2688, 0.7088, 0.4689], ["Br", "4e", 0.3201, 0.0031, 0.2534]], "relaxed_in": "r²SCAN+rVV10", "starting_structure": "a calculated one from the Alexandria database"}, "values": {"filled_shells": {"Tl 6s": {"electrons_per_atom": 2.0, "centre_eV": -3.29, "lower_mark_eV": -4.5, "upper_mark_eV": -0.4}, "Tl 6p": {"electrons_per_atom": 0.8, "centre_eV": null, "lower_mark_eV": null, "upper_mark_eV": -1.1}, "Sc 3d": {"electrons_per_atom": 1.5, "centre_eV": null, "lower_mark_eV": null, "upper_mark_eV": -1.2}, "Br 4p": {"electrons_per_atom": 5.4, "centre_eV": -1.78, "lower_mark_eV": -3.3, "upper_mark_eV": -0.6}}, "shares_within_0.3_eV_of_the_valence_band_top_percent": {"Br 4p": 78, "Tl 6s": 20, "Sc 3d": 1, "Tl 6p": 1, "the rest": 1}, "shares_within_0.3_eV_of_the_conduction_band_bottom_percent": {"Sc 3d": 86, "Br 4p": 8, "Tl 6p": 4, "the rest": 2}, "shares_of_the_highest_filled_state_percent": {"Br 4p": 78, "Tl 6s": 21, "Sc 3d": 1, "the rest": 1}, "shares_of_the_lowest_empty_state_percent": {"Sc 3d": 87, "Tl 6p": 7, "Br 4p": 4, "the rest": 3}}, "ground_state": {"method": "r²SCAN+rVV10", "program": "our DFT code", "energy_above_hull_meV_per_atom": 2, "magnetic_order": "none"}, "notes_on_the_results": {"notes": ["Part of Tl 6p lies far down, among the s bands, which pull its lower mark down to −14.1 eV, and can pull its centre too, which comes out at −4.21 eV, so neither is given as a value.", "Part of Sc 3d lies far down, among the s bands, which pull its lower mark down to −9.4 eV, and can pull its centre too, which comes out at −2.51 eV, so neither is given as a value."]}, "run_times": {"this_property": ["Our DFT code, r²SCAN+rVV10 single point with density of states (20 atoms, 48 k-points, 384-point k-mesh for the density of states): 65 s on 16 vCPUs (Intel Xeon)."]}}